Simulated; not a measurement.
{"formula": "MgPd2PtO6", "space_group": "Cmmm", "property": "spin–orbit splittings at the band edges", "method": {"name": "r²SCAN with spin–orbit coupling", "program": "dft", "known_error": "In our tests on 11 semiconductors with no atom heavier than tellurium, r²SCAN's split-off energies were typically 5% under the measured ones (in Carrier and Wei, arXiv:cond-mat/0403409), while its gaps are usually too narrow, and its spin splittings have had only one test against measurement (Sakano et al., arXiv:1205.3005)."}, "notes": ["The bands, and so the gap, were made self-consistent with spin–orbit coupling, with no atom moved."], "caution": "The crystal's structure or ground state is in some doubt; see the notes after the results.", "structure": {"cell": {"a": 7.094, "b": 9.887, "c": 3.153}, "sites": [["Mg", "2a", 0, 0, 0], ["Pd", "4f", 0.25, 0.25, 0.5], ["Pt", "2b", 0.5, 0, 0], ["O", "4j", 0, 0.149, 0.5], ["O", "8p", 0.2101, 0.3737, 0]], "relaxed_in": "r²SCAN", "starting_structure": "a calculated one from the Open Quantum Materials Database"}, "values": {"r²SCAN_gap_without_the_coupling_eV": 0.05, "r²SCAN_gap_with_the_coupling_eV": 0.0}, "ground_state": {"method": "r²SCAN", "program": "dft", "energy_above_hull_meV_per_atom": 39, "magnetic_order": "none"}, "notes_on_the_results": {"notes": ["With the coupling any gap is under 0.05 eV in this functional, so there are no band edges to tell of.", "HSE06 with the coupling keeps a gap, of 0.29 eV.", "The remaining notes are on the crystal's structure and ground state.", "In r²SCAN, a gap as narrow as this crystal's is often half the real one, or less."]}, "run_times": {"this_property": ["r²SCAN+SOC single point with band energies (10 atoms, 256 k-points, with a search for the band edges over many further k-points): 18 s on 16 vCPUs (AMD EPYC)."]}}